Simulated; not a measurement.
{"film": "amorphous In–Zn oxide (In:Zn = 1:5)", "defect": "an oxygen vacancy", "method": "Plane-wave PAW DFT in VASP 6.6.1, with the potentials In_d, Ga_d_GW, Zn, O and H, at 450 eV, in a periodic amorphous cell of about 72 metal atoms, made self-consistent at the one k-point (¼, ¼, ¼). Each run begins with a rough one in PBEsol, which in a charged cell gives a BRMIX warning, as it starts from neutral atoms. Every run is a single point at a structure that r²SCAN relaxed in our DFT code, in a cell that a learned potential had quenched. A defect's structure is a minimum from a search about one site. It needn't be the lowest there, nor its charge the stable one. The cell has one defect for about 100 O, and a uniform background cancels any charge. Its O are matched to the perfect film's by the least movement, which also names any vacant site, and a distance from the defect is from the nearest of that site and its H. r²SCAN and LAK are meta-GGAs, and HSE06 is a screened hybrid. A quadrupole coupling, as NMR sees it, is C_Q = eQV_zz/h, where V_zz is the largest principal value in size of the electric field gradient at the nucleus, with the atoms at rest and no spin. η is that tensor's asymmetry, from 0 to 1, and near 1 the sign of C_Q means little. Q is 2.85783 for ²H, −25.58 for ¹⁷O, 772 for ¹¹⁵In, 107 for ⁷¹Ga and 122 for ⁶⁷Zn, in mb (Pyykkö, Mol. Phys. 116, 1328, 2018), the last good to 8%. The cores are frozen, so their polarisation is left out. The atoms described are any H, any hydroxyl's O, the nearest metal to any H on metal and, where electrons are trapped, the nearby metal or pair of metals whose spheres gain most s electrons in r²SCAN. Beside an H, those must also match the metals that hold the electrons in our DFT code. If that leaves no O or no metal, the most changed one is added, which is that within 4 Å whose 1s level the defect moves most, up or down. In, Ga and Zn count as bonded to O within 2.65, 2.35 and 2.5 Å, and to H within 2.45, 2.2 and 2.25, and H to O within 1.3.", "film's_making": "The film is modelled by 6 cubic, periodic and stoichiometric cells of 150 atoms, with no surface and no hydrogen of their own. A learned potential cooled each from a melt, at 30 K/ps from 1,900 to 700 K, at no pressure. Most compositions were cooled more slowly, but those like this one then tend to crystallise. 2 more of this film's cells were dropped for beginning to crystallise. r²SCAN relaxed the cells to zero pressure, though a cube keeps a shear stress of about 1 GPa, and aged them: it put a vacancy (neutral, and +2) or a proton at each O, or a hydride beside each metal atom, relaxed, undid that and relaxed again, and kept any form that was over 0.04 eV lower with no O–O or metal–metal bond. A wider search can still find lower ones. A sputtered or ALD film isn't made so, and its structure may differ.", "known_errors": "Against PySCF's r²SCAN with all electrons in 11 small molecules, the gradients at In, Ga and Zn were on average 10 to 12% too small with the usual potentials, and 2 to 4% with semicore ones, which free the next s and p shells. With either they were about 4% too small at O, and 3% too large at H. In four cells of amorphous InGaZnO₄, semicore potentials raised In's by 10%, Ga's by 9% and Zn's by 4%. No value here is corrected for that. In five defects' cells with the usual potentials, a cutoff of 600 eV or four k-points moved an element's in r²SCAN by under 1% on average. No larger cell was tried, and no second code has repeated a film.", "lab_check": "Against seven measured couplings of Zn, Ga and O in crystalline oxides and hydroxides, r²SCAN's median miss was 20%, which misses our bar of 15%, LAK's 20% and HSE06's 18%. r²SCAN's were 20 to 26% too small at three Ga, 43% at the one Zn, and up to 17% too large at three O. With semicore potentials, which we tried afterwards, its median miss was 18%. We found none at In or H, or in a film.", "series": "Quadrupole couplings: oxygen vacancies in amorphous In–Zn oxide (In:Zn = 1:5)", "cell": {"name": "cell 3, site 145", "atoms_with_no_defect": "In12 Zn60 O78", "side_Å": 12.24, "film's_density_g/cm³": 5.92}, "charge": "+2", "metals_about_the_vacant_site_in_the_perfect_film": "InZn3", "atoms_within_4_Å_of_the_defect_or_described_below,_by_their_numbers_in_this_cell,_xyz_in_Å": "the vacant site: 0.00 0.00 0.00; Zn 49: 0.03 -1.44 1.72; In 4: 1.11 -1.05 -1.66; Zn 51: -1.85 1.37 0.38; O 74: 2.15 0.63 -1.00; O 117: 1.44 -1.97 0.33; O 96: 0.94 0.17 2.30; Zn 60: 2.18 0.80 0.93; O 102: -0.82 -1.96 -1.72; O 73: -2.95 0.17 -0.55; O 119: -1.78 -2.06 1.32; O 95: -0.88 2.89 -0.35; Zn 39: 0.39 2.11 2.54; O 82: -1.51 2.00 2.18; In 5: -2.35 -0.65 -2.45; Zn 65: -1.48 -3.14 -0.28; O 143: -1.69 1.27 -2.81; O 114: 1.97 2.72 1.36; O 103: 1.02 0.15 -3.52; Zn 36: -3.44 -1.08 0.88; Zn 45: 0.79 3.78 0.24; Zn 68: 3.18 -1.82 1.40", "about_this_form": ["A wider search in r²SCAN has since found a lower form at this site and charge."], "nuclei": [{"nucleus": "¹⁷O of atom 117", "is": "the most changed O within 4 Å", "neighbours_(and_how_many_O_each_metal_has)": "Zn at 1.98 Å (4 O), Zn at 2.05 Å (4 O), Zn at 2.05 Å (4 O), In at 2.22 Å (5 O)", "from_the_defect_Å": 2.46, "in_the_perfect_film": "Zn at 1.94 Å (4 O), Zn at 1.94 Å (4 O), Zn at 2.10 Å (5 O), In at 2.23 Å (6 O)", "moved_from_there_Å": 0.17, "in_the_perfect_film_in_r²SCAN": {"C_Q_MHz": -2.4, "η": 0.56}, "C_Q_MHz": {"r²SCAN": -1.28, "LAK": -1.22, "HSE06": -1.4}, "η": {"r²SCAN": 0.68, "LAK": 0.73, "HSE06": 0.61}}, {"nucleus": "⁶⁷Zn of atom 51", "is": "the most changed metal within 4 Å", "neighbours": "O at 1.87, 1.94, 1.95 and 2.41 Å; nearest metal Zn at 2.58 Å", "from_the_defect_Å": 2.34, "in_the_perfect_film": "O at 1.84, 1.92, 1.96 and 2.07 Å; nearest metal Zn at 2.69 Å", "moved_from_there_Å": 1.14, "in_the_perfect_film_in_r²SCAN": {"C_Q_MHz": 32.8, "η": 0.25}, "C_Q_MHz": {"r²SCAN": 42.0, "LAK": 42.8, "HSE06": 43.0}, "η": {"r²SCAN": 0.66, "LAK": 0.65, "HSE06": 0.7}}], "other_atoms_within_4_Å": {"columns": "the atom (and its neighbours), its distance from the defect in Å, C_Q in MHz in the perfect film in r²SCAN, the same here in r²SCAN, LAK and HSE06, and η here in r²SCAN", "rows": ["Zn 49 (4 O, was 5 O) 2.24 19.0 -20.1 20.4 -21.1 1.00", "In 4 (5 O, was 6 O) 2.26 175 298 292 317 0.71", "O 74 (In2Zn2) 2.45 -2.00 2.67 2.40 2.81 0.74", "O 96 (Zn4) 2.49 -1.63 1.44 1.38 1.47 0.58", "Zn 60 (4 O) 2.50 33.9 16.0 16.3 -16.4 0.97", "O 102 (In2Zn2) 2.73 -2.89 2.76 2.57 2.96 0.34", "O 73 (InZn3) 3.00 1.52 -2.11 -2.04 -2.17 0.70", "O 119 (Zn4) 3.03 1.47 1.84 1.77 1.89 0.90", "O 95 (Zn4) 3.04 -2.26 2.39 2.15 2.46 0.81", "Zn 39 (4 O) 3.32 -20.9 19.8 20.2 20.2 0.54", "O 82 (Zn4) 3.33 2.57 0.63 0.55 0.67 0.60", "In 5 (5 O) 3.45 144 184 181 196 0.38", "Zn 65 (4 O) 3.48 9.9 11.0 11.2 11.3 0.95", "O 143 (InZn2, was InZn3) 3.52 -4.63 -5.64 -5.37 -5.90 0.55", "O 114 (InZn3) 3.62 3.00 3.49 3.30 3.64 0.55", "O 103 (In2Zn2) 3.66 2.46 2.89 2.71 3.07 0.36", "Zn 36 (4 O) 3.71 11.6 10.9 11.2 11.2 0.21", "Zn 45 (4 O) 3.87 -15.1 23.8 24.4 24.6 0.69", "Zn 68 (4 O) 3.92 -15.9 -10.5 -10.7 -10.8 0.63"]}, "run_times": ["r²SCAN ground state, with core levels and field gradients, in VASP, 2 runs (149 to 150 atoms): 383 to 422 s each on 16 vCPUs (AMD EPYC).", "LAK ground state, with core levels and field gradients, in VASP (149 atoms): 700 s on 16 vCPUs (AMD EPYC).", "HSE06 ground state, with core levels and field gradients, in VASP (149 atoms): 2,624 s on 16 vCPUs (AMD EPYC)."]}